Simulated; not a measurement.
{"formula": "PtTe2", "space_group": "P-3m1", "property": "phonon-limited electrical resistivity", "method": {"name": "Harmonic phonons and their coupling to the electrons by linear response in PBEsol, with spin–orbit coupling, and then the Boltzmann equation, whose result our own script scales to the converged plasma energy", "program": "dft", "known_error": "In our tests on 16 heavy metals it gave 0.6 to 1.3 times the measured resistivities, and typically 0.85 times."}, "notes": ["The mesh of phonons stands for a supercell 12 Å wide. The electrons' smearing of 0.4 eV, with which the phonons were calculated, can hide a weak charge-density wave. For the sums over the Fermi surface, the phonons and their coupling were interpolated onto a much denser mesh.", "The resistivity that is given without an axis is the inverse of the conductivity's mean over directions, the mean free path is a mean too, and the plasma energy a root mean square.", "The wire is a square one along the best of three directions at right angles, whose walls scatter every electron diffusely. Wires in other directions may differ: in our two tests on cubic metals, they gave up to 7% more in NiAl, and about twice as much in ReO₃.", "In our tests on 19 superconductors, which were without spin–orbit coupling, λ in PBEsol missed the value inferred from experiment by a factor of 1.4 on average.", "It's in PBEsol since the DFT code's linear response in r²SCAN doesn't take spin–orbit coupling."], "caution": "Some of these results are doubtful; see the notes after them.", "structure": {"cell": {"a": 4.041, "c": 5.301}, "sites": [["Pt", "1a", 0, 0, 0], ["Te", "2d", "1/3", "2/3", 0.2569]], "relaxed_in": "r²SCAN+rVV10", "starting_structure": "a measured one from the Crystallography Open Database"}, "values": {"resistivity_300K_microohm_cm": 21, "resistivity_by_axis_300K_microohm_cm": {"a": 20, "c": 24}, "resistivity_rise_300K_percent_per_K": 0.35, "resistivity_77K_microohm_cm": 3.9, "resistivity_of_8nm_wire_along_best_of_three_axes_300K_microohm_cm": 41, "current_weighted_mean_free_path_300K_nm": 9.2, "drude_lifetime_300K_fs": 11, "electronic_thermal_conductivity_by_wiedemann_franz_300K_W_per_m_K": 35, "plasma_energy_eV": 4.5, "plasma_energy_by_axis_eV": {"a": 4.7, "c": 4.2}, "root_mean_square_fermi_speed_1e6_m_per_s": 0.64, "states_of_both_spins_at_fermi_level_per_eV_per_atom": 0.46, "electron_phonon_coupling_lambda": 0.35, "transport_electron_phonon_coupling": 0.38, "phonon_energy_below_which_half_of_the_transport_coupling_lies_meV": 14, "phonon_energy_below_which_half_of_the_resistivity_at_77K_lies_meV": 13}, "measured": ["Measured: plasma energy 3.43 eV (in the basal plane, 10 K, Drude-Lorentz fit to infrared conductivity).", "Measured: plasma energy 3.43 eV (in the basal plane, at 10 K, from infrared reflectivity, on a single crystal)."], "ground_state": {"method": "r²SCAN+rVV10", "program": "dft", "energy_above_hull_meV_per_atom": 0, "magnetic_order": "none"}, "notes_on_the_results": {"notes": ["A separate calculation in r²SCAN, without spin–orbit coupling, gave 33 μΩ cm at 300 K, so either value may be well off.", "The values aren't for the structure given, but for the one to which it relaxes again in PBEsol without dispersion forces or spin–orbit coupling, where its volume is 2.9% smaller and its cell's proportions change by 3%.", "The density of states is averaged over much less than 0.1 eV, and a mean over that range differs from it.", "In μΩ cm, the resistivity is 1207 times the transport coupling, λ_tr, over the square of the plasma energy in eV, times 0.98 for how fully 300 K excites the phonons, and times 0.97 for the rest: the current favours the states that scatter least, and the bands change within kT of the Fermi level. The rise with temperature and the value at 77 K are by Ziman's formula, which at 77 K lay 10 to 80% above the full Boltzmann equation in our tests.", "The mean free path isn't scaled to the converged plasma energy, and its convergence with the mesh for the Fermi surface wasn't checked. With an eighth of the points on the mesh for the Fermi surface, the resistivity comes out 6% lower, and changes by up to 7% along single directions, and the wire's differs by 6%. That is usually mostly the coarser mesh's own error, and no error bar. The full mesh's density of states is within 3% of the converged one. The phonons' own mesh wasn't refined. At q = (0.5, 0, 0) and q = (0.5, 0, 0.5) in the reciprocal axes of the cell that is given, where a distortion would double the primitive cell, the phonons are merely interpolated, so an instability there could be missed."]}, "run_times": {"this_property": ["PBEsol single point (3 atoms, 144 k-points): 6 s on 4 vCPUs (AMD EPYC).", "PBEsol relaxation (3 atoms, 486 k-points, 7 steps): 12 s on 4 vCPUs (AMD EPYC).", "PBEsol relaxation (3 atoms, 3,757 k-points, 5 steps): 12 s on 16 vCPUs (AMD EPYC).", "PBEsol+SOC DFPT electron–phonon coupling with its ground state, Boltzmann resistivity and Eliashberg equations (3 atoms, 486 k-points, 18-point q-mesh, 9,216-point fine k- and q-mesh): 22 min on 60 vCPUs (Intel Xeon).", "Together these used 22 vCPU-hours."]}}